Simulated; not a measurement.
{"material": "amorphous In₀.₈Hf₀.₂O₁.₆ on 4H-SiC", "family": "amorphous insulators on GaN and silicon carbide", "design": {"channel": "4H-SiC", "host": "In", "guest": "Hf", "share": 0.2, "nitrogen": 0}, "what": "one cell of amorphous In₀.₈Hf₀.₂O₁.₆", "formula": "Hf9In36O72", "method": "Quenched from the melt with the learned potential PET-MAD, which also gave the vibrations, and relaxed with its cell in r²SCAN (our DFT code). The gap with vibrations is from one snapshot, so its difference from the gap at rest is noisy. A gap is at Γ. It passes over one filled level for every 20 anions, and up to as many empty ones that are spread over fewer than ten atoms. The optical permittivity is from r²SCAN in VASP.", "check_against_measurements": {"summary": "Barriers for holes were compared with 18 photoemission values from three groups, mostly of simple oxides on GaN. A change of insulator within one group's values was 0.63 eV off, against 1.03 eV for predicting no change, but among the metal oxides alone it was hardly better than predicting no change. Barriers for electrons failed the same check (1.6 eV off, no better than no change), and oxynitrides, the interface's own dipole and the other properties are unchecked.", "properties": {"barrier for holes": {"bar": "missed, with an error in a change of 0.63 eV, where 0.5 was allowed and predicting no change gives 1.03", "least_change_taken_as_resolved": "0.65 eV"}}, "failed": {"barrier for electrons": "an error in a change of 1.63 eV, against a bar of 0.50 and 1.60 for predicting no change"}}, "known_limit": "Against 12 measured cases on GaN and SiC, ten of this method's conduction edges were within about 0.8 eV, as often high as low. MgO's was about 3 eV too low, and that of an oxide of Al and Ti 1.5 eV too high. So a change in the barrier for electrons between insulators was no better than predicting none.", "caveats": ["By our own rule, a cell is partly crystallised if its cations' strongest Bragg peak is over half a perfect crystal's. Glassy ones have 0.15 to 0.4 of it, and some lie between.", "The hybrid's gaps of these glasses can miss those of real films by about 2 eV either way. Silica's is 9.9 eV against a measured 8.9 (Afanas'ev and Stesmans, 2000), and MgO's barriers on GaN are 2.3 eV for holes and 0.1 for electrons, against a measured 1.2 and 2.8 (Supardan and colleagues, 2019)."], "quench_ps": 14.1, "partly_crystallised": false, "density_g_cm3": 6.93, "optical_permittivity_zz": 4.122, "gap_ev": {"r2scan": 1.831, "hse06": 2.822, "dielectric_dependent_pbe0": 3.482, "dielectric_dependent_pbe0_with_vibrations": 3.229}, "cations": {"Hf": {"anions_around": 6.333, "median_bond_angstrom": 2.09}, "In": {"anions_around": 5.333, "median_bond_angstrom": 2.156}}, "largest_force_left_ev_angstrom": 0.038, "structure_from_learned_potential": {"lattice_angstrom": [[11.811, 0.0, 0.0], [0.0, 11.811, 0.0], [0.0, 0.0, 11.811]], "sites_fractional": [["Hf", 0.3186, 0.164, 0.1404], ["O", 0.4352, 0.608, 0.5429], ["Hf", 0.3553, 0.8949, 0.0655], ["O", 0.8824, 0.0033, 0.964], ["O", 0.5574, 0.8874, 0.9756], ["O", 0.8548, 0.2938, 0.9856], ["O", 0.8683, 0.0466, 0.7322], ["In", 0.74, 0.1475, 0.3438], ["O", 0.6692, 0.1084, 0.0943], ["Hf", 0.4881, 0.8643, 0.8131], ["O", 0.3306, 0.7698, 0.7407], ["O", 0.581, 0.3067, 0.9712], ["O", 0.6727, 0.8798, 0.7797], ["O", 0.8637, 0.0038, 0.3285], ["In", 0.3101, 0.1023, 0.8313], ["O", 0.1081, 0.8457, 0.9708], ["O", 0.0278, 0.617, 0.5277], ["O", 0.7386, 0.462, 0.8509], ["O", 0.1652, 0.5843, 0.3039], ["O", 0.6783, 0.6198, 0.6519], ["O", 0.4948, 0.0652, 0.797], ["O", 0.6564, 0.2109, 0.6495], ["O", 0.595, 0.5189, 0.3852], ["O", 0.9663, 0.7594, 0.3604], ["O", 0.4189, 0.3074, 0.1765], ["Hf", 0.6635, 0.3216, 0.8188], ["In", 0.7097, 0.2858, 0.1064], ["O", 0.7098, 0.694, 0.9628], ["Hf", 0.5463, 0.6984, 0.0355], ["In", 0.0846, 0.0217, 0.9924], ["In", 0.2792, 0.9233, 0.3296], ["O", 0.2678, 0.4965, 0.0951], ["In", 0.7554, 0.8713, 0.9458], ["O", 0.5415, 0.3851, 0.7233], ["O", 0.1136, 0.2015, 0.4652], ["O", 0.3465, 0.9249, 0.8942], ["In", 0.815, 0.2756, 0.5903], ["In", 0.5282, 0.9848, 0.473], ["O", 0.4183, 0.8601, 0.415], ["O", 0.1548, 0.02, 0.8143], ["O", 0.1522, 0.6549, 0.8423], ["In", 0.296, 0.6493, 0.176], ["In", 0.6575, 0.7906, 0.6049], ["O", 0.9113, 0.5595, 0.7151], ["In", 0.5981, 0.953, 0.1704], ["O", 0.369, 0.206, 0.9679], ["O", 0.4718, 0.3578, 0.501], ["O", 0.3429, 0.4572, 0.8607], ["In", 0.1858, 0.8453, 0.809], ["O", 0.4174, 0.115, 0.5213], ["Hf", 0.9955, 0.6015, 0.2824], ["O", 0.7561, 0.8865, 0.1247], ["O", 0.7032, 0.1485, 0.8657], ["Hf", 0.0816, 0.5903, 0.6906], ["In", 0.8187, 0.8617, 0.4188], ["In", 0.8572, 0.0278, 0.1474], ["In", 0.4111, 0.3973, 0.0166], ["In", 0.3412, 0.6289, 0.8633], ["In", 0.284, 0.5501, 0.4533], ["O", 0.4499, 0.0373, 0.1093], ["O", 0.3115, 0.2303, 0.7044], ["In", 0.3728, 0.7681, 0.5665], ["In", 0.5439, 0.1219, 0.9665], ["In", 0.5683, 0.4934, 0.5734], ["O", 0.0124, 0.4292, 0.2093], ["O", 0.0741, 0.7854, 0.6737], ["O", 0.6584, 0.7794, 0.4218], ["O", 0.7581, 0.4433, 0.1627], ["O", 0.2269, 0.7266, 0.4823], ["O", 0.3124, 0.0966, 0.2993], ["O", 0.9523, 0.673, 0.1379], ["O", 0.0773, 0.4323, 0.7772], ["O", 0.5092, 0.7015, 0.8529], ["O", 0.5005, 0.8716, 0.6344], ["O", 0.8583, 0.5581, 0.3705], ["O", 0.6413, 0.2927, 0.3018], ["O", 0.85, 0.2871, 0.7578], ["In", 0.2401, 0.3812, 0.7437], ["O", 0.6528, 0.6679, 0.1734], ["In", 0.0087, 0.0712, 0.428], ["In", 0.4753, 0.3913, 0.325], ["In", 0.5522, 0.6837, 0.3181], ["O", 0.1762, 0.2559, 0.1454], ["O", 0.0226, 0.0772, 0.1493], ["In", 0.9183, 0.8819, 0.698], ["In", 0.7424, 0.4342, 0.3384], ["O", 0.6905, 0.9706, 0.5508], ["O", 0.2543, 0.8229, 0.1907], ["O", 0.2187, 0.51, 0.6204], ["O", 0.9085, 0.5656, 0.9508], ["O", 0.8416, 0.2064, 0.2047], ["O", 0.2431, 0.0262, 0.0697], ["O", 0.356, 0.7232, 0.0162], ["O", 0.6142, 0.0285, 0.3276], ["O", 0.1389, 0.9374, 0.4222], ["In", 0.7927, 0.5958, 0.0924], ["In", 0.6837, 0.0474, 0.7127], ["O", 0.866, 0.1906, 0.4569], ["O", 0.8849, 0.782, 0.8447], ["In", 0.9955, 0.2592, 0.119], ["O", 0.2872, 0.3782, 0.3735], ["In", 0.7729, 0.6299, 0.8105], ["O", 0.8346, 0.7658, 0.5809], ["In", 0.8459, 0.5867, 0.548], ["In", 0.0153, 0.7017, 0.9653], ["In", 0.9222, 0.4174, 0.8606], ["Hf", 0.0691, 0.7924, 0.492], ["O", 0.4859, 0.8094, 0.1741], ["O", 0.5014, 0.5432, 0.0399], ["O", 0.0353, 0.1882, 0.9372], ["O", 0.7545, 0.4278, 0.5304], ["Hf", 0.8838, 0.149, 0.8723], ["In", 0.1884, 0.4116, 0.2259], ["O", 0.3997, 0.5882, 0.3045], ["In", 0.4777, 0.2399, 0.6312], ["In", 0.2807, 0.2019, 0.4412], ["O", 0.9585, 0.9329, 0.5311]]}, "structure_after_r2scan": {"lattice_angstrom": [[12.064, 0.172, -0.067], [0.172, 11.603, 0.019], [-0.067, 0.019, 11.8]], "sites_fractional": [["Hf", 0.3263, 0.1605, 0.1499], ["O", 0.4329, 0.6008, 0.5498], ["Hf", 0.3555, 0.8932, 0.0681], ["O", 0.884, 0.9983, 0.9689], ["O", 0.5625, 0.8893, 0.9728], ["O", 0.8078, 0.3007, 0.9481], ["O", 0.8554, 0.0397, 0.7372], ["In", 0.7321, 0.1486, 0.3409], ["O", 0.6686, 0.1074, 0.096], ["Hf", 0.4881, 0.8665, 0.8115], ["O", 0.3251, 0.7794, 0.7404], ["O", 0.5732, 0.3081, 0.9744], ["O", 0.6675, 0.8751, 0.7762], ["O", 0.8461, 0.0002, 0.3231], ["In", 0.3088, 0.1067, 0.8388], ["O", 0.1007, 0.8474, 0.9719], ["O", 0.0313, 0.623, 0.5259], ["O", 0.7445, 0.4564, 0.801], ["O", 0.1694, 0.5837, 0.3075], ["O", 0.6794, 0.6266, 0.6435], ["O", 0.4905, 0.0682, 0.7981], ["O", 0.6614, 0.2241, 0.661], ["O", 0.6015, 0.5259, 0.3873], ["O", 0.9772, 0.7635, 0.3529], ["O", 0.4169, 0.3057, 0.1853], ["Hf", 0.6568, 0.322, 0.8245], ["In", 0.7083, 0.2901, 0.1041], ["O", 0.707, 0.6876, 0.9578], ["Hf", 0.5486, 0.6921, 0.0346], ["In", 0.082, 0.0239, 0.0115], ["In", 0.2788, 0.9117, 0.3343], ["O", 0.265, 0.488, 0.0996], ["In", 0.7532, 0.8709, 0.9414], ["O", 0.5309, 0.3898, 0.73], ["O", 0.1051, 0.2037, 0.4292], ["O", 0.3473, 0.9269, 0.8971], ["In", 0.8187, 0.2703, 0.5936], ["In", 0.5179, 0.9925, 0.4641], ["O", 0.4246, 0.8523, 0.4136], ["O", 0.1517, 0.0354, 0.831], ["O", 0.1514, 0.6613, 0.8421], ["In", 0.2989, 0.642, 0.1751], ["In", 0.6567, 0.7994, 0.5942], ["O", 0.9171, 0.5661, 0.71], ["In", 0.6021, 0.949, 0.1704], ["O", 0.367, 0.2081, 0.9751], ["O", 0.498, 0.354, 0.4991], ["O", 0.3403, 0.462, 0.867], ["In", 0.1807, 0.8558, 0.8128], ["O", 0.4097, 0.1196, 0.5278], ["Hf", 0.0014, 0.5975, 0.2829], ["O", 0.7572, 0.8795, 0.1215], ["O", 0.6978, 0.1403, 0.8651], ["Hf", 0.0835, 0.595, 0.6907], ["In", 0.8246, 0.8486, 0.4061], ["In", 0.8549, 0.0241, 0.145], ["In", 0.4084, 0.3952, 0.0212], ["In", 0.3392, 0.6357, 0.8592], ["In", 0.287, 0.5504, 0.4569], ["O", 0.4515, 0.0337, 0.1089], ["O", 0.3102, 0.2326, 0.7075], ["In", 0.3755, 0.7667, 0.5693], ["In", 0.5432, 0.1187, 0.9684], ["In", 0.577, 0.494, 0.5765], ["O", 0.0211, 0.4217, 0.2275], ["O", 0.0747, 0.7939, 0.6728], ["O", 0.6614, 0.7867, 0.4115], ["O", 0.7776, 0.4414, 0.1618], ["O", 0.232, 0.733, 0.4805], ["O", 0.3241, 0.085, 0.3059], ["O", 0.9593, 0.6647, 0.1341], ["O", 0.0814, 0.438, 0.7816], ["O", 0.5052, 0.7001, 0.854], ["O", 0.4979, 0.8705, 0.6349], ["O", 0.8618, 0.5667, 0.367], ["O", 0.6439, 0.3021, 0.2894], ["O", 0.9, 0.2663, 0.7449], ["In", 0.2413, 0.3864, 0.7499], ["O", 0.6565, 0.6645, 0.1718], ["In", 0.0017, 0.0695, 0.4027], ["In", 0.4809, 0.3948, 0.3276], ["In", 0.5522, 0.6871, 0.3148], ["O", 0.1807, 0.2464, 0.1621], ["O", 0.0224, 0.0604, 0.1819], ["In", 0.9156, 0.8823, 0.6898], ["In", 0.7464, 0.4407, 0.3363], ["O", 0.6735, 0.9833, 0.5485], ["O", 0.2585, 0.818, 0.1909], ["O", 0.2199, 0.5148, 0.6234], ["O", 0.9044, 0.561, 0.9442], ["O", 0.8409, 0.2045, 0.1981], ["O", 0.243, 0.026, 0.0767], ["O", 0.3587, 0.72, 0.0174], ["O", 0.6001, 0.041, 0.3214], ["O", 0.1414, 0.944, 0.4229], ["In", 0.799, 0.5989, 0.0912], ["In", 0.6771, 0.0482, 0.7118], ["O", 0.8593, 0.1905, 0.4501], ["O", 0.8817, 0.7808, 0.8405], ["In", 0.0044, 0.2498, 0.1567], ["O", 0.2941, 0.3739, 0.387], ["In", 0.7729, 0.6327, 0.8028], ["O", 0.8316, 0.7692, 0.5743], ["In", 0.8504, 0.5859, 0.5452], ["In", 0.0119, 0.6994, 0.9591], ["In", 0.9205, 0.4151, 0.8437], ["Hf", 0.0734, 0.7974, 0.4899], ["O", 0.4891, 0.8068, 0.172], ["O", 0.5029, 0.5369, 0.0516], ["O", 0.0065, 0.1926, 0.9793], ["O", 0.7643, 0.4272, 0.5255], ["Hf", 0.874, 0.1506, 0.8771], ["In", 0.1964, 0.4062, 0.2377], ["O", 0.4036, 0.5828, 0.306], ["In", 0.4746, 0.2456, 0.6351], ["In", 0.2704, 0.1937, 0.4408], ["O", 0.9569, 0.9352, 0.5203]]}, "run_times": ["r²SCAN and HSE06 on the channel's crystal in our DFT code (8 atoms): 8 s on 16 vCPUs (Intel Xeon).", "melt, quench and vibrations of the glass with PET-MAD, 6 runs (117 atoms): 931 to 2,139 s each on 4 vCPUs (AMD EPYC, Intel Xeon).", "r²SCAN relaxation of the glass in our DFT code, 6 runs (117 atoms): 132 to 347 s each on 16 vCPUs (AMD EPYC, Intel Xeon).", "levels of the glass in our DFT code, once with HSE06 and twice with dielectric-dependent PBE0, 6 runs (117 atoms): 385 to 1,039 s each on 16 vCPUs (AMD EPYC, Intel Xeon).", "melt and quench of the insulator on the channel with PET-MAD, 10 runs (284 atoms): 746 to 1,629 s each on 16 vCPUs (AMD EPYC, Intel Xeon).", "r²SCAN relaxation of the stack in our DFT code, 10 runs (380 atoms): 308 to 1,079 s each on 16 vCPUs (AMD EPYC, Intel Xeon)."]}